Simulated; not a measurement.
{"formula": "LaRhTe", "space_group": "F-43m", "property": "Bader charges", "method": {"name": "r²SCAN+rVV10, with Bader's analysis of the density", "program": "our DFT code", "known_error": "In our tests on over 100 crystals, our DFT code's and VASP's mean charges of an element differed by 0.01 e in the median, and by about 0.3 e at most, in perchlorates, where our DFT code's match a calculation with all the electrons."}, "notes": ["A Bader charge is not an oxidation state: in a salt it's usually smaller, and in an alloy it also counts how the atoms share the space.", "Our own script averages the atoms' charges, and gives any maximum of the density on a bond between two like atoms of a non-metal or metalloid to those atoms.", "The values leave out spin–orbit coupling.", "The remaining notes are on the crystal's structure and ground state.", "Without spin–orbit coupling, a narrow gap in r²SCAN+rVV10 of a compound of Sb, Te, Hg or Tl can be too wide as well as too narrow."], "caution": "The crystal's structure or ground state is in some doubt; see the notes after the results.", "structure": {"cell": {"a": 6.71}, "sites": [["La", "4a", 0, 0, 0], ["Rh", "4c", 0.25, 0.25, 0.25], ["Te", "4b", 0.5, 0.5, 0.5]], "relaxed_in": "r²SCAN+rVV10", "starting_structure": "a calculated one from the Alexandria database"}, "values": {"mean_charges_e": {"La": 1.45, "Rh": -0.76, "Te": -0.69}, "mean_basin_volumes_Å3": {"La": 21.9, "Rh": 21.5, "Te": 32.1}}, "ground_state": {"method": "r²SCAN+rVV10", "program": "our DFT code", "energy_above_hull_meV_per_atom": 40, "magnetic_order": "none"}, "notes_on_the_results": {"notes": ["The remaining notes are on the crystal's structure and ground state.", "Another structure of this formula, one from Alexandria in space group P-6m2, lies 18 meV per atom below the crystal."]}, "run_times": {"this_property": ["Our DFT code, r²SCAN+rVV10 single point with Bader charges (3 atoms, 8×8×8 k-mesh): 8 s on 4 vCPUs (AMD EPYC)."]}}